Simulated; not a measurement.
{"material": "amorphous Ta₀.₆Si₀.₄O₁.₆₇N₀.₄₂ on GaN", "family": "amorphous insulators on GaN and silicon carbide", "design": {"channel": "GaN", "host": "Ta", "guest": "Si", "share": 0.4, "nitrogen": 0.2}, "what": "one cell of amorphous Ta₀.₆Si₀.₄O₁.₆₇N₀.₄₂", "formula": "Ta21N15O58Si14", "method": "Quenched from the melt with the learned potential PET-MAD, which also gave the vibrations, and relaxed with its cell in r²SCAN (our DFT code). The gap with vibrations is from one snapshot, so its difference from the gap at rest is noisy. A gap is at Γ. It passes over one filled level for every 20 anions, and up to as many empty ones that are spread over fewer than ten atoms. The optical permittivity is from r²SCAN in VASP.", "check_against_measurements": {"summary": "Barriers for holes were compared with 18 photoemission values from three groups, mostly of simple oxides on GaN. A change of insulator within one group's values was 0.63 eV off, against 1.03 eV for predicting no change, but among the metal oxides alone it was hardly better than predicting no change. Barriers for electrons failed the same check (1.6 eV off, no better than no change), and oxynitrides, the interface's own dipole and the other properties are unchecked.", "properties": {"barrier for holes": {"bar": "missed, with an error in a change of 0.63 eV, where 0.5 was allowed and predicting no change gives 1.03", "least_change_taken_as_resolved": "0.65 eV"}}, "failed": {"barrier for electrons": "an error in a change of 1.63 eV, against a bar of 0.50 and 1.60 for predicting no change"}}, "caveats": ["The hybrid's gaps of these glasses can miss those of real films by about 2 eV either way. Silica's is 9.9 eV against a measured 8.9 (Afanas'ev and Stesmans, 2000), and MgO's barriers on GaN are 2.3 eV for holes and 0.1 for electrons, against a measured 1.2 and 2.8 (Supardan and colleagues, 2019)."], "caution": "Some of these results are doubtful; see the notes after them.", "quench_ps": 13.8, "partly_crystallised": false, "density_g_cm3": 5.279, "optical_permittivity_zz": 3.713, "gap_ev": {"r2scan": 3.129, "hse06": 4.0, "dielectric_dependent_pbe0": 4.913, "dielectric_dependent_pbe0_with_vibrations": 4.845}, "cations": {"Si": {"anions_around": 4.0, "median_bond_angstrom": 1.626}, "Ta": {"anions_around": 5.048, "median_bond_angstrom": 1.937}}, "largest_force_left_ev_angstrom": 0.041, "structure_from_learned_potential": {"lattice_angstrom": [[11.876, 0.0, 0.0], [0.0, 11.876, 0.0], [0.0, 0.0, 11.876]], "sites_fractional": [["N", 0.1221, 0.7189, 0.5831], ["O", 0.0425, 0.938, 0.2316], ["Si", 0.4695, 0.871, 0.1213], ["O", 0.4769, 0.4833, 0.889], ["O", 0.6596, 0.2266, 0.4802], ["O", 0.9448, 0.3286, 0.7054], ["O", 0.0983, 0.3159, 0.0661], ["O", 0.3547, 0.8436, 0.1848], ["N", 0.1692, 0.7637, 0.1024], ["Ta", 0.1621, 0.8742, 0.9642], ["N", 0.9146, 0.0879, 0.3811], ["Ta", 0.1098, 0.6518, 0.7489], ["O", 0.2168, 0.9758, 0.0687], ["O", 0.1946, 0.071, 0.6426], ["O", 0.1093, 0.3115, 0.8387], ["O", 0.0345, 0.4404, 0.5319], ["O", 0.6275, 0.385, 0.2651], ["O", 0.1978, 0.7986, 0.3563], ["Ta", 0.6629, 0.558, 0.5354], ["O", 0.518, 0.9882, 0.17], ["O", 0.3528, 0.1022, 0.7882], ["O", 0.9345, 0.6173, 0.3626], ["Ta", 0.4653, 0.8151, 0.617], ["Ta", 0.7006, 0.3521, 0.4057], ["Ta", 0.9212, 0.0563, 0.5468], ["Si", 0.5529, 0.8947, 0.8881], ["N", 0.8494, 0.8357, 0.3467], ["O", 0.8488, 0.9513, 0.1075], ["O", 0.6044, 0.6859, 0.6329], ["N", 0.863, 0.2197, 0.9296], ["Ta", 0.5095, 0.1442, 0.8023], ["Ta", 0.197, 0.8941, 0.223], ["Ta", 0.3987, 0.214, 0.0804], ["Si", 0.5907, 0.0675, 0.2506], ["Si", 0.1745, 0.1795, 0.5626], ["O", 0.8301, 0.298, 0.3339], ["O", 0.0829, 0.5326, 0.0808], ["O", 0.7896, 0.6769, 0.089], ["O", 0.3433, 0.5568, 0.0531], ["Si", 0.1415, 0.2495, 0.9576], ["N", 0.0214, 0.3933, 0.2632], ["N", 0.5781, 0.286, 0.8021], ["Ta", 0.0405, 0.5012, 0.3842], ["Si", 0.6427, 0.7328, 0.7603], ["O", 0.3277, 0.1974, 0.225], ["O", 0.7474, 0.8255, 0.7357], ["O", 0.6643, 0.6359, 0.8545], ["Si", 0.8473, 0.7136, 0.4132], ["Si", 0.8094, 0.3365, 0.9936], ["O", 0.478, 0.1387, 0.9701], ["Ta", 0.9619, 0.2152, 0.2854], ["O", 0.9941, 0.918, 0.5585], ["N", 0.1827, 0.6994, 0.8886], ["Si", 0.9963, 0.7879, 0.602], ["O", 0.2002, 0.5288, 0.6857], ["O", 0.453, 0.8996, 0.983], ["O", 0.5709, 0.4665, 0.4572], ["O", 0.7554, 0.4233, 0.9031], ["Ta", 0.1992, 0.6291, 0.0331], ["Ta", 0.9187, 0.0465, 0.0085], ["O", 0.118, 0.1857, 0.2906], ["O", 0.5347, 0.0773, 0.3739], ["O", 0.8994, 0.4067, 0.0673], ["N", 0.1864, 0.5604, 0.3846], ["O", 0.0402, 0.1715, 0.5368], ["O", 0.7828, 0.4557, 0.499], ["Ta", 0.229, 0.6915, 0.4636], ["Si", 0.2778, 0.0065, 0.7279], ["N", 0.6106, 0.0145, 0.8169], ["O", 0.6613, 0.8372, 0.9473], ["O", 0.0161, 0.921, 0.9651], ["O", 0.9946, 0.7709, 0.7382], ["O", 0.8903, 0.7255, 0.5451], ["Ta", 0.6001, 0.0632, 0.5216], ["O", 0.7061, 0.301, 0.0743], ["Si", 0.0234, 0.4156, 0.1218], ["Si", 0.2441, 0.1468, 0.3217], ["O", 0.8208, 0.0012, 0.8985], ["Si", 0.4626, 0.4931, 0.025], ["N", 0.7562, 0.0333, 0.5838], ["Ta", 0.0882, 0.4102, 0.6797], ["O", 0.5605, 0.7712, 0.1342], ["O", 0.5572, 0.1899, 0.1854], ["N", 0.5546, 0.9077, 0.5348], ["O", 0.1915, 0.2963, 0.6308], ["Ta", 0.9615, 0.2085, 0.8053], ["O", 0.5763, 0.5535, 0.0655], ["O", 0.2126, 0.9352, 0.8243], ["Ta", 0.6585, 0.6928, 0.029], ["O", 0.5146, 0.1262, 0.635], ["O", 0.0113, 0.5341, 0.7734], ["O", 0.3774, 0.7088, 0.525], ["N", 0.5192, 0.8066, 0.7793], ["O", 0.2739, 0.2344, 0.9852], ["O", 0.9271, 0.1526, 0.1479], ["N", 0.9137, 0.0804, 0.7202], ["Si", 0.5993, 0.3187, 0.153], ["O", 0.067, 0.1344, 0.9334], ["O", 0.7208, 0.0395, 0.2634], ["Ta", 0.8749, 0.9638, 0.2698], ["O", 0.3466, 0.9143, 0.6552], ["O", 0.7218, 0.661, 0.4273], ["N", 0.4738, 0.3593, 0.0865], ["Ta", 0.619, 0.4367, 0.8235], ["O", 0.2576, 0.0136, 0.3109], ["O", 0.6551, 0.4814, 0.68], ["Ta", 0.7624, 0.9832, 0.7484], ["O", 0.2578, 0.182, 0.4537]]}, "structure_after_r2scan": {"lattice_angstrom": [[11.828, 0.056, 0.174], [0.056, 11.968, 0.083], [0.174, 0.083, 11.849]], "sites_fractional": [["N", 0.1226, 0.7174, 0.5845], ["O", 0.0414, 0.9367, 0.2306], ["Si", 0.4764, 0.8685, 0.1246], ["O", 0.4781, 0.4763, 0.8819], ["O", 0.659, 0.2271, 0.481], ["O", 0.9419, 0.3323, 0.7109], ["O", 0.0944, 0.3175, 0.0671], ["O", 0.36, 0.8543, 0.1944], ["N", 0.1779, 0.7628, 0.1069], ["Ta", 0.1661, 0.8732, 0.9668], ["N", 0.9164, 0.0957, 0.3816], ["Ta", 0.1054, 0.6531, 0.7525], ["O", 0.218, 0.9743, 0.0708], ["O", 0.1997, 0.0777, 0.6468], ["O", 0.1063, 0.3189, 0.8395], ["O", 0.0309, 0.4475, 0.5357], ["O", 0.6058, 0.3782, 0.2688], ["O", 0.1963, 0.7958, 0.358], ["Ta", 0.6695, 0.5576, 0.5327], ["O", 0.5404, 0.9758, 0.1714], ["O", 0.3571, 0.1005, 0.7906], ["O", 0.9424, 0.6303, 0.3618], ["Ta", 0.466, 0.8125, 0.6169], ["Ta", 0.6934, 0.3514, 0.4006], ["Ta", 0.9249, 0.0581, 0.5467], ["Si", 0.554, 0.8908, 0.8885], ["N", 0.8488, 0.8473, 0.3536], ["O", 0.8416, 0.9537, 0.1104], ["O", 0.6048, 0.6829, 0.633], ["N", 0.8589, 0.2155, 0.9335], ["Ta", 0.5137, 0.142, 0.8004], ["Ta", 0.1988, 0.8947, 0.2251], ["Ta", 0.3928, 0.2126, 0.0749], ["Si", 0.5926, 0.067, 0.2509], ["Si", 0.1764, 0.1837, 0.5639], ["O", 0.8177, 0.2969, 0.3157], ["O", 0.0764, 0.535, 0.0809], ["O", 0.7883, 0.665, 0.0846], ["O", 0.3407, 0.5522, 0.0457], ["Si", 0.1374, 0.2529, 0.956], ["N", 0.0152, 0.399, 0.2658], ["N", 0.5863, 0.2815, 0.7977], ["Ta", 0.0385, 0.5061, 0.386], ["Si", 0.6427, 0.7311, 0.7578], ["O", 0.3251, 0.1899, 0.2215], ["O", 0.7469, 0.8235, 0.7322], ["O", 0.665, 0.6335, 0.8517], ["Si", 0.8517, 0.7225, 0.4159], ["Si", 0.8068, 0.3334, 0.9971], ["O", 0.4792, 0.1372, 0.9684], ["Ta", 0.9589, 0.2202, 0.2802], ["O", 0.0012, 0.9208, 0.5606], ["N", 0.1782, 0.7015, 0.8914], ["Si", 0.9989, 0.7911, 0.6028], ["O", 0.1979, 0.5313, 0.6877], ["O", 0.455, 0.8991, 0.9875], ["O", 0.5712, 0.4732, 0.4605], ["O", 0.755, 0.4186, 0.9038], ["Ta", 0.197, 0.6283, 0.0347], ["Ta", 0.9171, 0.0427, 0.0086], ["O", 0.1162, 0.1951, 0.2933], ["O", 0.5329, 0.075, 0.375], ["O", 0.8956, 0.4031, 0.0691], ["N", 0.1868, 0.5597, 0.386], ["O", 0.0435, 0.1724, 0.5378], ["O", 0.7854, 0.4534, 0.4828], ["Ta", 0.2318, 0.689, 0.4636], ["Si", 0.2819, 0.0092, 0.7291], ["N", 0.6129, 0.0105, 0.8186], ["O", 0.6616, 0.831, 0.9458], ["O", 0.0191, 0.92, 0.9723], ["O", 0.9935, 0.7747, 0.7398], ["O", 0.8928, 0.7317, 0.547], ["Ta", 0.604, 0.0606, 0.5193], ["O", 0.7025, 0.3009, 0.0807], ["Si", 0.0182, 0.4184, 0.1232], ["Si", 0.2393, 0.1474, 0.3231], ["O", 0.829, 0.9945, 0.8938], ["Si", 0.4605, 0.4875, 0.0183], ["N", 0.7587, 0.0313, 0.5827], ["Ta", 0.0857, 0.4142, 0.6821], ["O", 0.5557, 0.7589, 0.1317], ["O", 0.5508, 0.1838, 0.182], ["N", 0.5595, 0.9066, 0.5376], ["O", 0.1891, 0.3007, 0.6293], ["Ta", 0.9586, 0.2093, 0.806], ["O", 0.5734, 0.5467, 0.0583], ["O", 0.2147, 0.9385, 0.8272], ["Ta", 0.6584, 0.6844, 0.025], ["O", 0.517, 0.1229, 0.6346], ["O", 0.0055, 0.5375, 0.7757], ["O", 0.3793, 0.7096, 0.5249], ["N", 0.5189, 0.8054, 0.7803], ["O", 0.2714, 0.2376, 0.9794], ["O", 0.9339, 0.146, 0.1476], ["N", 0.9085, 0.0884, 0.716], ["Si", 0.5892, 0.3137, 0.1546], ["O", 0.0673, 0.1373, 0.9305], ["O", 0.7248, 0.0525, 0.2687], ["Ta", 0.8776, 0.9718, 0.2716], ["O", 0.3492, 0.9153, 0.6558], ["O", 0.7279, 0.6658, 0.4274], ["N", 0.4689, 0.3557, 0.0823], ["Ta", 0.624, 0.4311, 0.8188], ["O", 0.2438, 0.0141, 0.3177], ["O", 0.6705, 0.4783, 0.6767], ["Ta", 0.7634, 0.9794, 0.7481], ["O", 0.2602, 0.1849, 0.4524]]}, "notes_on_the_results": {"known_limit": "Against 12 measured cases on GaN and SiC, ten of this method's conduction edges were within about 0.8 eV, as often high as low. MgO's was about 3 eV too low, and that of an oxide of Al and Ti 1.5 eV too high. So a change in the barrier for electrons between insulators was no better than predicting none. "}, "run_times": ["r²SCAN and HSE06 on the channel's crystal in our DFT code (4 atoms): 11 s on 16 vCPUs (Intel Xeon).", "melt, quench and vibrations of the glass with PET-MAD, 6 runs (108 atoms): 2,332 to 2,418 s each on 4 vCPUs (AMD EPYC).", "r²SCAN relaxation of the glass in our DFT code, 6 runs (108 atoms): 131 to 541 s each on 16 vCPUs (AMD EPYC).", "levels of the glass in our DFT code, once with HSE06 and twice with dielectric-dependent PBE0, 6 runs (108 atoms): 228 to 538 s each on 16 vCPUs (AMD EPYC, Intel Xeon).", "melt and quench of the insulator on the channel with PET-MAD, 10 runs (284 atoms): 704 to 1,969 s each on 16 vCPUs (AMD EPYC, Intel Xeon).", "r²SCAN relaxation of the stack in our DFT code, 10 runs (374 atoms): 364 to 1,286 s each on 16 vCPUs (AMD EPYC, Intel Xeon)."]}